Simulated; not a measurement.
{"formula": "BiSn5Se7", "space_group": "Cmcm", "property": "electric field gradients and quadrupole couplings", "method": {"name": "r²SCAN+rVV10", "program": "dft", "known_error": "In our tests on 74 crystals, 83 quadrupole couplings of various elements lay typically 10% from the measured ones, and within 25% four times in five, though small ones can be far off."}, "notes": ["The gradients are for atoms at rest. Vzz is the tensor's principal value of largest size. A coupling is the size of eQVzz/h, for the isotope's tabulated quadrupole moment Q (Stone, IAEA, INDC(NDS)-0833, 2021, and for Bi arXiv:2503.19488). A site's number counts its element's sites in the structure's order. The gradients are calculated with harder PAW data than usual, which can change the gradients at elements other than Bi by about a tenth.", "Spin–orbit coupling is left out, which can move the gradients at and beside Bi and Sn. In our tests it moved some heavy elements' by next to nothing, and Bi's in Bi₂Se₃ by over half."], "caution": "Some of these results are doubtful; see the notes after them.", "structure": {"cell": {"a": 4.102, "b": 13.713, "c": 24.898}, "sites": [["Bi", "4c", 0, 0.2099, 0.25], ["Sn", "4a", 0, 0, 0], ["Sn", "8f", 0, 0.27, 0.5768], ["Sn", "8f", 0, 0.4611, 0.1491], ["Se", "4c", 0, 0.5597, 0.25], ["Se", "8f", 0, 0.0916, 0.1094], ["Se", "8f", 0, 0.1852, 0.679], ["Se", "8f", 0, 0.3649, 0.0374]], "relaxed_in": "r²SCAN+rVV10", "starting_structure": "a calculated one from the Alexandria database"}, "values": {"sites": {"Bi": {"Vzz_1e21_V_per_m2": -9.53, "asymmetry": 0.47, "Vzz_axis": "along c", "isotope": "209Bi", "quadrupole_coupling_size_MHz": 97.2, "highest_NQR_line_MHz": 15.9}, "Sn1": {"Vzz_1e21_V_per_m2": 3.77, "asymmetry": 0.18}, "Sn2": {"Vzz_1e21_V_per_m2": -2.02, "asymmetry": 0.04}, "Sn3": {"Vzz_1e21_V_per_m2": 1.13, "asymmetry": 0.75}, "Se1": {"Vzz_1e21_V_per_m2": 2.11, "asymmetry": 0.71}, "Se2": {"Vzz_1e21_V_per_m2": -13.2, "asymmetry": 0.03}, "Se3": {"Vzz_1e21_V_per_m2": -7.93, "asymmetry": 0.12}, "Se4": {"Vzz_1e21_V_per_m2": -9.89, "asymmetry": 0.21}}}, "ground_state": {"method": "r²SCAN+rVV10", "program": "dft", "energy_above_hull_meV_per_atom": 48, "magnetic_order": "none"}, "notes_on_the_results": {"notes": ["At Bi, a coarser mesh of k-points changes the gradient by 7%.", "By Löwdin's projections, Bi's p orbital along the axis of Vzz holds 0.83 electrons, and the two across it 0.76 each on average. These counts move charge from anions to cations, so they compare only between sites with like neighbours, and to about 0.03 electron. In our tests an imbalance of under 0.2 electron followed the gradient poorly.", "At Sn1, Sn2, Sn3, Se1, Se2, Se3 and Se4, a coarser mesh of k-points may change the gradient by up to a quarter, or by 0.04 × 10²¹ V/m² where it is small."]}, "run_times": {"this_property": ["r²SCAN+rVV10 single point with electric field gradients, 2 runs (26 atoms, 800 eV cutoff): 81 s (80 k-points) and 1.7 min (216 k-points) on 16 vCPUs.", "r²SCAN+rVV10 single point (26 atoms, 160 k-points): 39 s on 16 vCPUs (AMD EPYC).", "Together these used 60 vCPU-minutes."]}}